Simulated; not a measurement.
{"formula": "Pt3Au", "space_group": "Pm-3m", "property": "orbital make-up of the electronic states", "method": {"name": "r²SCAN, with Löwdin's projections of the states", "program": "our DFT code", "known_error": "In our tests on 61 crystals, our DFT code and VASP agreed within 0.05 eV on a centre and 1 point on a share nine times in ten, but another choice of orbitals often changes a share by 10 to 60% of itself, and typically moves a centre by 0.1 eV, or by 0.3 for an early metal's d and 0.7 for a metal's p."}, "notes": ["Our DFT code projects the states on free atoms' orbitals, made orthogonal by Löwdin's method, and our own script averages over energy, so counts and shares are approximate.", "A shell's centre is the mean energy of the middle 80% of its filled states, over all its element's atoms, and its marks are the means around their 10% and 90% points. Its count includes its share of the bonds, so a formally empty shell has one too.", "Energies are from the Fermi level, and states are counted down to −12 eV. A shell may have gaps between its marks, so its centre is a mean and needn't be a level. Weight in a distant band can pull a mark far out, and the centre too.", "Densities of states are of both spins, and are converged to about 5%, except beside narrow peaks and in dips. Those at the Fermi level are averaged over about 0.1 eV, so beside a steep edge they take in its tail.", "The rest of the states lies in shells that aren't named, such as most elements' outer s, or in no orbital, as between the atoms. Most metals' empty p shells aren't projected on, so their neighbours' counts and shares take in part of that weight.", "These states are calculated without spin–orbit coupling, which would split Au 5d and Pt 5d."], "caution": "The crystal's structure or ground state is in some doubt; see the notes after the results.", "structure": {"cell": {"a": 3.982}, "sites": [["Pt", "3c", 0, 0.5, 0.5], ["Au", "1a", 0, 0, 0]], "relaxed_in": "r²SCAN", "starting_structure": "a calculated one from the Open Quantum Materials Database"}, "values": {"filled_shells": {"Pt 5d": {"electrons_per_atom": 9.0, "centre_eV": -3.03, "lower_mark_eV": -5.9, "upper_mark_eV": -0.6}, "Au 5d": {"electrons_per_atom": 9.6, "centre_eV": -4.36, "lower_mark_eV": -6.4, "upper_mark_eV": -1.3}}, "states_at_the_fermi_level_per_eV_per_atom": 0.85, "mean_states_per_eV_per_atom_in_ranges_from_the_fermi_level": {"−1.5 to 0 eV": 1.4, "−0.3 to 0 eV": 0.97, "0 to 0.3 eV": 0.88, "0 to 1.5 eV": 0.47}, "shares_at_the_fermi_level_percent": {"Pt 5d": 87, "Au 5d": 5, "the rest": 8}, "states_at_the_fermi_level_per_eV_per_atom_of_its_element": {"Pt 5d": 0.99, "Au 5d": 0.16}}, "ground_state": {"method": "r²SCAN", "program": "our DFT code", "energy_above_hull_meV_per_atom": 49, "magnetic_order": "none"}, "notes_on_the_results": {"notes": ["Within 1.5 eV of the Fermi level the density of states, per eV and atom and averaged over about 0.1 eV, is highest (2.03) at −0.60 eV. Within 1.5 eV of the Fermi level it is lowest (0.18) at the upper end of that range.", "The remaining notes are on the crystal's structure and ground state.", "Another structure of this formula, one from Alexandria in space group R-3m, lies 19 meV per atom below the crystal."]}, "run_times": {"this_property": ["Our DFT code, r²SCAN single point with density of states (4 atoms, 9×9×9 k-mesh, 17×17×17 k-mesh for the density of states): 12 s on 4 vCPUs (Intel Xeon)."]}}